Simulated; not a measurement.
{"film": "amorphous In–Zn oxide (In:Zn = 1:3)", "defect": "one added F", "series": "Added F atoms in amorphous In–Zn oxide (In:Zn = 1:3), from site to site", "method": "Plane-wave PAW DFT in our DFT code, at the one k-point (¼, ¼, ¼) and at the film's own fixed lattice. r²SCAN found the structures, with the middle of a smooth cutoff at 330 eV in the searches and then at 540 eV. HSE06, DD-PBE0 and HISS are single points at those structures, at 510 eV. DD-PBE0 has 1/ε∞ = 0.252 of exact exchange, by the film's calculated ε∞, and HISS is a double range-separated hybrid. An even number of electrons was relaxed without spin, and then tested for a lower magnetic state in r²SCAN, but not in the hybrids. \"HSE06, relaxed\" is no single point, but has each structure converged again in HSE06. At each charge DFT relaxed starting structures about the site. Where a first round of those gave a form of the wanted sort, with an even number of electrons, a learned potential proposed more. The lowest form of that sort was taken, which needn't be the lowest in the cell. Where hops were searched, it then settled, step by step, into any lower minimum that it reaches with its charge kept, either over less than 0.2 eV or, if that minimum is no hop away, by a way no higher than its lowest hop. The film wasn't annealed about it. Only the ion F⁻ was searched, between the film's atoms or in the place of an O that it pushes out. The first starts lay within about 3.5 Å of the chosen O, and were followed wherever they relaxed to. A formation energy has the Fermi level at the same method's conduction edge, counts F from ½F₂ at rest, and has Kumagai and Oba's correction for a charge's images. The edges are from a 2×2×2 mesh through Γ. Electrons that spread over more than a quarter of the atoms are the band's, and give no value. Atoms' charges and spins, lengths and harmonic wavenumbers are r²SCAN's, the last with all but the defect's own atoms held. A free energy adds the ideal gases, those atoms' modes and an O₂'s spin states, less the chosen O's three modes for each O of the film that those atoms include or replace, and no other change in the film's vibrations or edges. To see whether the glass itself had relaxed, each of r²SCAN's forms was undone and relaxed, which can miss a gain. A form one hop away wasn't, and may include one. It's the end of a hop that was recorded, and others may end lower. In, Ga and Zn count as bonded to O, F or N within 2.65, 2.35 and 2.5 Å, and to Cl within 0.35 more. Two anions are bonded within 2.1 Å, or 2.3 with Cl. A metal's count of O leaves out an added O₂. Its bond to O is broken or made if it passes that length by 0.15 Å on both sides. Coordinates are in Å from the middle of the defect's anions, or from the O that has most of a lone hole, as are a form's distances to the chosen site and to other forms. The film's change leaves out any atom that is added or taken out, with its bonds.", "film's_making": "The film is modelled by 7 cubic, periodic and stoichiometric cells of 153 atoms, with no surface and no hydrogen of their own. A learned potential cooled each from a melt, at 30 K/ps from 1,900 to 700 K, at no pressure. Most compositions were cooled more slowly, but those like this one then tend to crystallise. 3 more of this film's cells were dropped for beginning to crystallise. r²SCAN relaxed the cells to zero pressure, though a cube keeps a shear stress of about 1 GPa, and aged them: it put a vacancy (neutral, and +2) or a proton at each O, or a hydride beside each metal atom, relaxed, undid that and relaxed again, and kept any form that was over 0.04 eV lower with no O–O or metal–metal bond. A wider search can still find lower ones. A sputtered or ALD film isn't made so, and its structure may differ.", "known_errors": "At 30 sites of ten such defects in three compositions, r²SCAN's search was repeated with up to twice the starts and other random shakes. Of their 55 forms, 51 kept their energy within 0.05 eV. The other four differed by 0.3 to 0.5 eV (20 to 35% of r²SCAN's mean gap), two each way, so a search can miss a lower form. In cells four times as large, relaxed again in r²SCAN at the lower cutoff and with no new search, 55 formation energies moved by 0.13 eV, and 39 levels by 0.12 (root mean squares; both about 9% of that gap). Those of charged added O, of two holes and of two trapped electrons moved by up to 0.5. At the same structures, 16 r²SCAN levels differed in VASP by 0.04 eV, and 47 formation energies by 0.08 (root mean squares; 3 and 6% of that gap).", "lab_check": "No energy or level of this defect in an amorphous film was compared with a measurement, so those and their trends with composition are unchecked. In crystals, the enthalpies of making ZnF₂ and GaF₃ from their metals' oxides and F₂, with O₂ given off, were compared with measured ones, at 298 K and with r²SCAN's harmonic modes. HSE06's were 2.5% off (0.05 eV for each F; a root mean square), within our bar of 0.2 eV, r²SCAN's and DD-PBE0's 3%, and HISS's 6%. HSE06's gap of amorphous InGaZnO₄ is 21% under measured ones, and DD-PBE0's and HISS's are 8 to 9% over.", "cell": {"atoms": "In18 Zn54 O81", "side_Å": 12.46, "film's_density_g/cm³": 6.03}, "site": "cell 6, site 104, an O that was chosen at random, apart from its cell's others", "cell's_gap_eV": {"r²SCAN": 0.94, "HSE06": 2.08, "DD-PBE0": 2.78, "HISS": 2.96, "HSE06, relaxed": 2.11}, "calculated_static_permittivity_in_the_correction": 13.3, "charges": [{"charge": "−1", "starting_structures": "45", "it_is": "a fluoride ion", "its_anions": [{"atom": "F", "its_metals_(and_how_many_O_each_has)": "Zn at 2.04 Å (3 O), Zn at 2.09 Å (3 O), Zn at 2.26 Å (3 O)", "Bader_charge_e": -0.81}], "from_the_chosen_site_Å": 5.74, "film's_change": {"furthest_move": "O by 1.33 Å", "move_over_0.5_Å": "3 O and 1 Zn", "bonds_broken": "2 Zn–O", "bonds_made": "1 Zn–O"}, "atoms_within_3.5_Å_xyz": "F 0.00 0.00 0.00; Zn 0.02 -1.40 1.47; Zn 0.13 0.05 -2.08; Zn -2.22 0.42 0.06; O -0.74 0.06 2.59; Zn -0.56 1.93 1.91; O -0.66 -1.66 -2.14; O -1.67 2.22 0.34; O 2.01 0.43 -2.07; O 2.93 -0.61 0.55; Zn 2.62 -1.23 -1.27; Zn -0.56 2.93 -1.06; O -2.81 -1.14 0.93; In 2.29 0.51 2.28; O -0.15 -3.21 0.92; O -0.45 1.81 -2.81; O -2.87 0.30 -1.76; O 1.65 -1.54 2.56", "its_own_atoms'_wavenumbers_cm⁻¹": [354, 232, 180], "formation_energy_eV": {"r²SCAN": -3.08, "HSE06": -3.01, "DD-PBE0": -3.34, "HISS": -3.58, "HSE06, relaxed": -3.03}, "of_which_the_images'_correction_in_r²SCAN_eV": 0.12, "to_add_for_a_free_energy_eV": {"against": "1 bar of F₂", "100 °C": 0.31}}], "note_on_the_runs": "A run of rough relaxations has up to four, with the time of all and the steps of the longest.", "run_times": ["rough r²SCAN relaxations of a search, in our DFT code, 13 runs (153 to 154 atoms): 63 to 949 s each on 4 vCPUs (AMD EPYC, Intel Xeon).", "relaxations with a learned potential, and not DFT (154 atoms): 6 s on one shared H100.", "r²SCAN relaxation and single point, in our DFT code, 2 runs (153 to 154 atoms): 185 to 204 s each on 8 vCPUs (AMD EPYC, AMD EPYC 9755).", "single points in HSE06, DD-PBE0, HISS, with the search for lower states, in our DFT code (154 atoms): 36 s on one H100.", "HSE06 relaxation and single point, in our DFT code (154 atoms): 21 s on one H100.", "r²SCAN force constants by finite differences, in our DFT code, 2 runs (153 to 154 atoms): 254 to 795 s each on 8 vCPUs (AMD EPYC, Intel Xeon).", "the molecule F₂ in each method, with its modes, in our DFT code (2 atoms): 129 s on 8 vCPUs (AMD EPYC).", "rough r²SCAN relaxations of a search, in our DFT code (153 atoms): 47 s on 8 vCPUs (AMD EPYC).", "single points in HSE06, DD-PBE0, HISS, with the search for lower states, in our DFT code (153 atoms): 36 s on one H200.", "HSE06 relaxation and single point, in our DFT code (153 atoms): 17 s on one H200.", "single points in r²SCAN, HSE06, DD-PBE0, HISS, with the search for lower states, in our DFT code (153 atoms): 91 s on one H200.", "single points in HSE06, with the search for lower states, in our DFT code (153 atoms): 29 s on one H200."]}